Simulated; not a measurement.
{"series": "Ions by the loss of I from WIₙ, in the gas", "what_changes": "the number of I ligands, n", "about": "These values are gathered from the members' own records, and the series may have further members that aren't given here. A pair of members is compared in the methods that have both. The methods disagree on it if two put it in opposite orders, each by more than any stated margin, and it's otherwise too close to tell if one is within that margin. Signs are counted likewise. A percentage is null where the mean size is within the margin. Agreement between methods doesn't show that they're right.", "quantities": [{"quantity": "the threshold at 0 K of dissociative attachment, with the electron on what is lost, in eV", "methods_and_checks": ["A threshold is the least energy that an electron has to bring for the parts at rest, with no barrier or resonance calculated, and a negative one means that the step gives out energy. Single points in PySCF, in a triple-zeta basis with diffuse functions (quadruple zeta for CCSD(T)), on ωB97X-D3(BJ) structures, with a shared spin–orbit shift and, unless the value is vertical, zero-point energy. A member may never have been made. Each ion has the lowest form that any start reached. Other isomers weren't searched for, and may lie lower. Thresholds of attachment aren't checked against measurements."], "members": [{"member": "e⁻ + WI → W + I⁻", "note": "The quintet of W lies too close to its septet to be sure of its spin.", "ωB97M-V": -0.06, "PBE0-D3(BJ)": -0.06, "r²SCAN-D4": -0.1, "B2GP-PLYP-D3(BJ)": 0.2, "CCSD(T)": -0.12}, {"member": "e⁻ + WI2 → WI + I⁻", "ωB97M-V": 0.19, "PBE0-D3(BJ)": 0.22, "r²SCAN-D4": 0.21, "B2GP-PLYP-D3(BJ)": 0.43, "CCSD(T)": 0.2}, {"member": "e⁻ + WI3 → WI2 + I⁻", "ωB97M-V": 0.02, "PBE0-D3(BJ)": 0.13, "r²SCAN-D4": 0.12, "B2GP-PLYP-D3(BJ)": 0.39, "CCSD(T)": 0.06}, {"member": "e⁻ + WI5 → WI4 + I⁻", "ωB97M-V": -1.99, "PBE0-D3(BJ)": -1.7, "r²SCAN-D4": -1.84, "B2GP-PLYP-D3(BJ)": -1.31, "CCSD(T)": -1.82}, {"member": "e⁻ + WI6 → WI5 + I⁻", "note": "CCSD(T) is unsure, since its triples move it by 0.63 eV for this value.", "ωB97M-V": -2.73, "PBE0-D3(BJ)": -2.14, "r²SCAN-D4": -2.06, "B2GP-PLYP-D3(BJ)": -1.74, "CCSD(T)": -2.4}], "agreement": {"margin": 0.05, "all methods": {"on_each_member's_sign": {"agree": 3, "disagree": 1, "too_close_to_tell": 1}, "on_each_pair's_order": {"agree": 9, "disagree": 0, "too_close_to_tell": 1}}, "PBE0-D3(BJ) against ωB97M-V": {"on_each_member's_sign": {"agree": 4, "disagree": 0, "too_close_to_tell": 1}, "on_each_pair's_order": {"agree": 10, "disagree": 0}, "mean_difference": 0.204, "mean_absolute_difference_as_percent_of_the_mean_size": 20.4, "mean_absolute_difference_in_changes_between_members_as_percent_of_their_mean_size": 18.3}, "r²SCAN-D4 against ωB97M-V": {"on_each_member's_sign": {"agree": 4, "disagree": 0, "too_close_to_tell": 1}, "on_each_pair's_order": {"agree": 10, "disagree": 0}, "mean_difference": 0.18, "mean_absolute_difference_as_percent_of_the_mean_size": 19.6, "mean_absolute_difference_in_changes_between_members_as_percent_of_their_mean_size": 19.7}, "B2GP-PLYP-D3(BJ) against ωB97M-V": {"on_each_member's_sign": {"agree": 3, "disagree": 1, "too_close_to_tell": 1}, "on_each_pair's_order": {"agree": 9, "disagree": 0, "too_close_to_tell": 1}, "mean_difference": 0.508, "mean_absolute_difference_as_percent_of_the_mean_size": 50.9, "mean_absolute_difference_in_changes_between_members_as_percent_of_their_mean_size": 24.5}, "CCSD(T) against ωB97M-V": {"on_each_member's_sign": {"agree": 4, "disagree": 0, "too_close_to_tell": 1}, "on_each_pair's_order": {"agree": 10, "disagree": 0}, "mean_difference": 0.098, "mean_absolute_difference_as_percent_of_the_mean_size": 12.2, "mean_absolute_difference_in_changes_between_members_as_percent_of_their_mean_size": 12.0}}}, {"quantity": "the threshold at 0 K of dissociative ionisation, in eV", "methods_and_checks": ["A threshold is the least energy that an electron has to bring for the parts at rest, with no barrier or resonance calculated, and a negative one means that the step gives out energy. Single points in PySCF, in a triple-zeta basis with diffuse functions (quadruple zeta for CCSD(T)), on ωB97X-D3(BJ) structures, with a shared spin–orbit shift and, unless the value is vertical, zero-point energy. A member may never have been made. Each ion has the lowest form that any start reached. Other isomers weren't searched for, and may lie lower. The check that follows covers only the members that are marked as within it. On 16 measured thresholds of dissociative ionisation (of halomethanes, three hydrides and three carbonyls), ωB97M-V is off by a mean of 0.25 eV (2.1%), which passes the limit of 3% that was set beforehand, as do its trends."], "members": [{"member": "e⁻ + WI → W⁺ + I + 2 e⁻", "note": "The spin–orbit shift, which is only rough for a transition metal's ions, is 0.52 eV for this value.", "ωB97M-V": 10.44, "PBE0-D3(BJ)": 10.72, "r²SCAN-D4": 10.83, "B2GP-PLYP-D3(BJ)": 10.63, "CCSD(T)": 10.46}, {"member": "e⁻ + WI2 → WI⁺ + I + 2 e⁻", "note": "The spin–orbit shift, which is only rough for a transition metal's ions, is 0.42 eV for this value.", "ωB97M-V": 10.75, "PBE0-D3(BJ)": 10.82, "r²SCAN-D4": 10.84, "B2GP-PLYP-D3(BJ)": 10.84, "CCSD(T)": 10.69}, {"member": "e⁻ + WI3 → WI2⁺ + I + 2 e⁻", "ωB97M-V": 10.78, "PBE0-D3(BJ)": 10.79, "r²SCAN-D4": 10.7, "B2GP-PLYP-D3(BJ)": 10.83, "CCSD(T)": 10.62}, {"member": "e⁻ + WI6 → WI5⁺ + I + 2 e⁻", "note": "The triplet of WI5⁺ lies too close to its singlet to be sure of its spin.", "ωB97M-V": 8.4, "PBE0-D3(BJ)": 8.63, "r²SCAN-D4": 8.59, "B2GP-PLYP-D3(BJ)": 8.59, "CCSD(T)": 8.32}], "agreement": {"margin": 0.05, "all methods": {"on_each_member's_sign": {"agree": 4, "disagree": 0}, "on_each_pair's_order": {"agree": 3, "disagree": 1, "too_close_to_tell": 2}}, "PBE0-D3(BJ) against ωB97M-V": {"on_each_member's_sign": {"agree": 4, "disagree": 0}, "on_each_pair's_order": {"agree": 5, "disagree": 0, "too_close_to_tell": 1}, "mean_difference": 0.148, "mean_absolute_difference_as_percent_of_the_mean_size": 1.5, "mean_absolute_difference_in_changes_between_members_as_percent_of_their_mean_size": 13.0}, "r²SCAN-D4 against ωB97M-V": {"on_each_member's_sign": {"agree": 4, "disagree": 0}, "on_each_pair's_order": {"agree": 3, "disagree": 1, "too_close_to_tell": 2}, "mean_difference": 0.147, "mean_absolute_difference_as_percent_of_the_mean_size": 1.9, "mean_absolute_difference_in_changes_between_members_as_percent_of_their_mean_size": 20.3}, "B2GP-PLYP-D3(BJ) against ωB97M-V": {"on_each_member's_sign": {"agree": 4, "disagree": 0}, "on_each_pair's_order": {"agree": 5, "disagree": 0, "too_close_to_tell": 1}, "mean_difference": 0.13, "mean_absolute_difference_as_percent_of_the_mean_size": 1.3, "mean_absolute_difference_in_changes_between_members_as_percent_of_their_mean_size": 7.0}, "CCSD(T) against ωB97M-V": {"on_each_member's_sign": {"agree": 4, "disagree": 0}, "on_each_pair's_order": {"agree": 5, "disagree": 0, "too_close_to_tell": 1}, "mean_difference": -0.07, "mean_absolute_difference_as_percent_of_the_mean_size": 0.8, "mean_absolute_difference_in_changes_between_members_as_percent_of_their_mean_size": 7.5}}}, {"quantity": "the threshold at 0 K of dissociative attachment, with the electron on what remains, in eV", "methods_and_checks": ["A threshold is the least energy that an electron has to bring for the parts at rest, with no barrier or resonance calculated, and a negative one means that the step gives out energy. Single points in PySCF, in a triple-zeta basis with diffuse functions (quadruple zeta for CCSD(T)), on ωB97X-D3(BJ) structures, with a shared spin–orbit shift and, unless the value is vertical, zero-point energy. A member may never have been made. Each ion has the lowest form that any start reached. Other isomers weren't searched for, and may lie lower. Thresholds of attachment aren't checked against measurements."], "members": [{"member": "e⁻ + WI → W⁻ + I", "note": "The spin–orbit shift, which is only rough for a transition metal's ions, is 0.24 eV for this value.", "ωB97M-V": 1.81, "PBE0-D3(BJ)": 2.14, "r²SCAN-D4": 2.21, "B2GP-PLYP-D3(BJ)": 2.1, "CCSD(T)": 1.72}, {"member": "e⁻ + WI2 → WI⁻ + I", "note": "The methods disagree on the spin of WI⁻: the septet is lower in PBE0-D3(BJ) and r²SCAN-D4, by up to 0.22 eV. The relaxed WI⁻ is taken as the quintet in every method. The spin–orbit shift, which is only rough for a transition metal's ions, is 0.46 eV for this value.", "ωB97M-V": 1.31, "PBE0-D3(BJ)": 1.73, "r²SCAN-D4": 1.8, "B2GP-PLYP-D3(BJ)": 1.71, "CCSD(T)": 1.37}, {"member": "e⁻ + WI3 → WI2⁻ + I", "ωB97M-V": 0.59, "PBE0-D3(BJ)": 0.75, "r²SCAN-D4": 0.82, "B2GP-PLYP-D3(BJ)": 1.06, "CCSD(T)": 0.63}, {"member": "e⁻ + WI6 → WI5⁻ + I", "note": "ωB97M-V is 0.64 eV from CCSD(T) for this value, so the main value is unsure. CCSD(T) is unsure, since its triples move it by 1.02 eV for this value.", "ωB97M-V": -3.78, "PBE0-D3(BJ)": -2.79, "r²SCAN-D4": -2.56, "B2GP-PLYP-D3(BJ)": -2.17, "CCSD(T)": -3.14}], "agreement": {"margin": 0.05, "all methods": {"on_each_member's_sign": {"agree": 4, "disagree": 0}, "on_each_pair's_order": {"agree": 6, "disagree": 0}}, "PBE0-D3(BJ) against ωB97M-V": {"on_each_member's_sign": {"agree": 4, "disagree": 0}, "on_each_pair's_order": {"agree": 6, "disagree": 0}, "mean_difference": 0.475, "mean_absolute_difference_as_percent_of_the_mean_size": 25.4, "mean_absolute_difference_in_changes_between_members_as_percent_of_their_mean_size": 14.8}, "r²SCAN-D4 against ωB97M-V": {"on_each_member's_sign": {"agree": 4, "disagree": 0}, "on_each_pair's_order": {"agree": 6, "disagree": 0}, "mean_difference": 0.585, "mean_absolute_difference_as_percent_of_the_mean_size": 31.2, "mean_absolute_difference_in_changes_between_members_as_percent_of_their_mean_size": 17.5}, "B2GP-PLYP-D3(BJ) against ωB97M-V": {"on_each_member's_sign": {"agree": 4, "disagree": 0}, "on_each_pair's_order": {"agree": 6, "disagree": 0}, "mean_difference": 0.693, "mean_absolute_difference_as_percent_of_the_mean_size": 37.0, "mean_absolute_difference_in_changes_between_members_as_percent_of_their_mean_size": 23.0}, "CCSD(T) against ωB97M-V": {"on_each_member's_sign": {"agree": 4, "disagree": 0}, "on_each_pair's_order": {"agree": 6, "disagree": 0}, "mean_difference": 0.162, "mean_absolute_difference_as_percent_of_the_mean_size": 11.1, "mean_absolute_difference_in_changes_between_members_as_percent_of_their_mean_size": 12.6}}}]}